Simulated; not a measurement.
{"formula": "FeAl2TeO8", "space_group": "Cmmm", "property": "lattice thermal conductivity", "of": {"temperature_K": 300}, "method": {"name": "the phonons' Boltzmann equation with three-phonon, four-phonon and isotope scattering but none by spins, and wave-like tunnelling between branches, on forces from r²SCAN+U", "program": "The DFT code, phono3py 4.13 and FourPhonon 1.3, with our own scripts for the force constants", "known_error": "In our test of r²SCAN near 300 K on 44 crystals that are bonded in three dimensions, it lay typically 13% above single crystals' measured values and 50% above polycrystals', and one in ten was off by a factor of 2. None of those was a metal or a magnet, or held hydrogen."}, "notes": ["The conductivity is a mean over directions, for the perfect lattice as it is at 0 K, whether or not that survives to this temperature.", "The force constants were fitted to the forces in 58 randomly displaced supercells, with Born charges found by perturbation theory with PBEsol+U, on the crystal as relaxed in that, with a U of 3.5 eV on Fe.", "The strongest bonds set the cubic forces' share, which says little of a loosely held atom.", "The carriers' medians are weighted by the heat that each mode carries, and that of the free path needn't be the product of the other two. These medians follow whichever modes still carry the heat, so more scattering can raise them.", "The carriers' speed along a direction is only its part that way, and the figures that name no direction are of the mean.", "Branches are counted from the lowest at each wavevector.", "The phonons' mesh has 686 wavevectors, and a listed mode's share of the heat is that of all its equivalent wavevectors together. The modes nearest Γ also stand for the longer waves that the mesh misses, so their shares, and those of the lowest frequencies, depend on the mesh.", "Tunnelling between branches is in the conductivity, and is left out of the shares of the heat and of the medians.", "The grains' walls are taken to scatter every phonon. The values by axis within one grain include tunnelling.", "The crystal is taken as perfectly ordered, and any mixing of its elements on one kind of site, as in a solid solution, would usually lower the conductivity, and greatly if their masses differ widely.", "An element's sites are numbered in the order in which the structure lists them.", "The heat capacity and the diffusivity too are the vibrations' alone.", "Wavevectors q are in the reciprocal axes of the conventional cell.", "The values leave out spin–orbit coupling.", "The remaining notes are on the crystal's structure and ground state.", "In our tests on oxides, the gap in r²SCAN with a U missed measured ones by 0.5 eV on average, and was about as often too wide as too narrow.", "r²SCAN+U can choose the wrong magnetic order, or give one to a crystal that really has none."], "values": {"conductivity_W_per_m_K": 39, "conductivity_by_axis_W_per_m_K": {"a": 42, "b": 25, "c": 50}, "isotopically_pure_conductivity_W_per_m_K": 40, "conductivity_in_100_nm_grains_W_per_m_K": 20, "conductivity_by_axis_within_one_100_nm_grain_W_per_m_K": {"a": 21, "b": 12, "c": 28}, "frequency_below_which_heat_is_carried_in_100_nm_grains_cm-1": {"50%": 173, "90%": 410}, "percent_of_heat_by_the_lowest_three_branches_in_100_nm_grains": 58, "lattice_thermal_diffusivity_mm2_per_s": 13, "isochoric_heat_capacity_MJ_per_m3_K": 2.91, "heat_carriers": {"median_free_path_nm": 84, "median_speed_km_per_s": 4.6, "median_lifetime_ps": 15, "percent_of_heat_capacity_that_carries_half_the_heat": 1.3}, "heat_carriers_along_the_best_direction": {"median_speed_km_per_s": 4.2, "median_lifetime_ps": 12, "percent_of_heat_capacity_that_carries_half_the_heat": 1.0}, "heat_carriers_along_the_worst_direction": {"median_speed_km_per_s": 3.2, "median_lifetime_ps": 14, "percent_of_heat_capacity_that_carries_half_the_heat": 0.51}, "frequency_below_which_heat_is_carried_cm-1": {"50%": 117, "90%": 335}, "percent_of_heat_by_frequency_cm-1": {"0 to 50": 12, "50 to 100": 25, "100 to 150": 23, "150 to 200": 15, "200 to 250": 7, "250 to 300": 4, "300 to 350": 4, "350 to 400": 3, "400 to 450": 3, "over 450": 3}, "percent_of_heat_by_branch": {"1": 28, "2": 24, "3": 24, "4": 3, "5": 1, "6": 2, "7 to 36": 17}, "modes_that_carry_the_most_heat": [{"branch": 3, "at": "q = (0, 0, 1/7)", "equivalent_wavevectors": 2, "frequency_cm-1": 80, "speed_km_per_s": 9.7, "lifetime_ps": 72, "percent_of_heat": 3.5}, {"branch": 1, "at": "q = (0, 1/7, 0)", "equivalent_wavevectors": 2, "frequency_cm-1": 26, "speed_km_per_s": 3.5, "lifetime_ps": 480, "percent_of_heat": 2.9}, {"branch": 3, "at": "q = (1/7, 1/7, 0)", "equivalent_wavevectors": 4, "frequency_cm-1": 88, "speed_km_per_s": 9.3, "lifetime_ps": 37, "percent_of_heat": 2.7}, {"branch": 1, "at": "q = (1/7, 0, 0)", "equivalent_wavevectors": 2, "frequency_cm-1": 28, "speed_km_per_s": 3.6, "lifetime_ps": 400, "percent_of_heat": 2.6}, {"branch": 2, "at": "q = (0, 0, 1/7)", "equivalent_wavevectors": 2, "frequency_cm-1": 44, "speed_km_per_s": 5.3, "lifetime_ps": 150, "percent_of_heat": 2.3}, {"branch": 2, "at": "q = (0, 1/7, 0)", "equivalent_wavevectors": 2, "frequency_cm-1": 41, "speed_km_per_s": 5.3, "lifetime_ps": 170, "percent_of_heat": 2.2}, {"branch": 3, "at": "q = (1/7, 1/7, 1/7)", "equivalent_wavevectors": 8, "frequency_cm-1": 117, "speed_km_per_s": 8.3, "lifetime_ps": 21, "percent_of_heat": 2.2}, {"branch": 1, "at": "q = (1/7, 0, 1/7)", "equivalent_wavevectors": 4, "frequency_cm-1": 53, "speed_km_per_s": 4.9, "lifetime_ps": 100, "percent_of_heat": 2.1}], "heat_capacity_weighted_anharmonic_linewidth_percent_of_frequency": 0.65, "cubic_forces_at_classical_thermal_displacements_percent_of_harmonic": 11, "four_phonon_percent_of_heat_carrying_phonons_scattering": 3, "tunnelling_percent_of_conductivity": 1}, "structure": {"cell": {"a": 6.142, "b": 6.376, "c": 5.813}, "sites": [["Fe", "2a", 0, 0, 0], ["Al", "4l", 0, 0.5, 0.2406], ["Te", "2d", 0, 0, 0.5], ["O", "4g", 0.3005, 0, 0], ["O", "4h", 0.3105, 0, 0.5], ["O", "8n", 0, 0.1952, 0.2476]], "relaxed_in": "r²SCAN+U (U = 2.5 eV on Fe)", "starting_structure": "a calculated one from the Alexandria database"}, "ground_state": {"method": "r²SCAN+U", "program": "dft", "energy_above_hull_meV_per_atom": 90, "magnetic_order": "antiferromagnetic"}, "notes_on_the_results": {"notes": ["The forces are those of the antiferromagnetic state that was calculated, at 0 K. Its spins or orbitals then have less symmetry than the crystal, so the fit averages the force constants over their domains, and misses the harmonic forces by 0.9%. Heat that the spins carry is left out, and so is their scattering of phonons. That scattering would lower the lattice's part, above all where the spins are disordered. In our test at 300 K, MnF₂, MnO and MnTe, and NiO and Fe₂O₃ with a U, came out at 0.7 to 1.4 times their measured conductivities, but Cr₂O₃ at 3.4 times.", "The conductivity would be 3% higher without four-phonon scattering, and 1% higher in the relaxation-time approximation.", "Our own correction for the longest sound waves, which phono3py's mesh samples poorly, gives 13% of the conductivity.", "By the fitted force constants, the lowest optical mode at Γ is 162 cm⁻¹, with 100% of its kinetic energy on O (49% on O3 and 29% on O2); and the lowest mode of the waves that double the cell, at q = (0, 0, 1/2), is 127 cm⁻¹, moving the atoms mostly along b, with 67% of its kinetic energy on Te, 17% on O (11% on O3) and 15% on Al. A mode can be low because its atoms are heavy, so these shares needn't show which atom is held most loosely.", "A separate calculation of its harmonic spectrum, by frozen waves, found no imaginary mode at its own wavevectors."]}, "run_times": {"this_property": ["Drawing of randomly displaced supercells: 3 s on 4 vCPUs (AMD EPYC).", "r²SCAN+U single point, 62 runs (spin-polarised): from 17 s (72 atoms, 2×2×2 k-mesh) to 1.7 min (120 atoms, 12 k-points) on 16 vCPUs (AMD EPYC), summing to 48 min.", "PBEsol+U single point, 4 runs (24 atoms, spin-polarised): from 9 s (30 k-points, light settings) to 14 s (45 k-points) on 4 vCPUs (AMD EPYC), summing to 48 s.", "PBEsol+U single point (24 atoms, 175 k-points, spin-polarised): 13 s on 16 vCPUs (AMD EPYC).", "PBEsol+U search for the lowest filling of the orbitals, 2 runs (24 atoms, 12 k-points, spin-polarised, light settings): 6 to 39 s each on 4 vCPUs (AMD EPYC).", "PBEsol+U relaxation (24 atoms, 45 k-points, spin-polarised, 6 steps): 13 s on 16 vCPUs (AMD EPYC).", "PBEsol+U single point with band energies, 2 runs (24 atoms, 175 k-points, spin-polarised): 14 s (bands at 10 k-points) and 19 s (bands at 103 k-points) on 16 vCPUs (AMD EPYC).", "PBEsol+U DFPT permittivity and Born charges with their ground state (24 atoms, 120 k-points, further k-points of its own for the field's response, spin-polarised): 65 s on 16 vCPUs (AMD EPYC).", "phono3py and FourPhonon, phonon Boltzmann transport with three-phonon scattering and randomly sampled four-phonon processes, after a fit of force constants to given forces (12 atoms, 686 three-phonon q-points): 4.2 min on 16 vCPUs (AMD EPYC).", "Together these used 15 vCPU-hours."]}}